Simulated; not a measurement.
{"formula": "Cs4TlSbCl12", "space_group": "I4_1/amd", "property": "band gap under pressure", "method": {"name": "r²SCAN+rVV10, from cells of slightly less and more volume with the shape and atoms relaxed, at 0 K", "program": "dft", "known_error": "In our tests of r²SCAN on nine mostly stiff crystals without moments, the gap's dE/d ln V was on average 1.0 eV from the measured one and its dE/dP 7 meV per GPa, though a soft crystal's error per GPa can be many times that."}, "notes": ["The slopes leave out spin–orbit coupling, which can change them.", "The remaining notes are on the crystal's structure and ground state.", "The gap of a halide in r²SCAN+rVV10 is typically 25 to 35% too narrow, by our tests."], "caution": "The crystal's structure or ground state is in some doubt; see the notes after the results.", "structure": {"origin_choice": 2, "cell": {"a": 10.295, "c": 20.681}, "sites": [["Cs", "16f", 0.2282, 0, 0], ["Tl", "4a", 0, 0.75, 0.125], ["Sb", "4b", 0, 0.25, 0.375], ["Cl", "8e", 0, 0.25, 0.2591], ["Cl", "8e", 0, 0.25, 0.7494], ["Cl", "16h", 0, -0.0036, 0.871], ["Cl", "16h", 0, 0.0173, 0.3762]], "relaxed_in": "r²SCAN+rVV10", "starting_structure": "a calculated one from the Materials Project"}, "values": {"gap_slope_with_pressure_meV_per_GPa": -103, "gap_slope_with_log_volume_eV": 1.53, "least_direct_gap_slope_with_log_volume_eV": null, "hydrostatic_bulk_modulus_GPa": 14.8}, "ground_state": {"method": "r²SCAN+rVV10", "program": "dft", "energy_above_hull_meV_per_atom": 0, "band_gap_eV": 1.2, "band_gap_with_spin_orbit_eV": 1.2, "magnetic_order": "none"}, "notes_on_the_results": {"notes": ["With 2% less and more volume (steps of 0.02 in ln V), and the shape and atoms relaxed, the pressure changes by +0.32 and −0.28 GPa, which is a bulk modulus of 14.8 GPa. Each 1% of volume changes a by 0.36% and c by 0.29%.", "The r²SCAN+rVV10 gap changes by −29 meV when squeezed and by +32 meV when stretched, so dE/d ln V is 1.53 eV and dE/dP is −103.2 meV per GPa.", "The least direct gap is given no slope, since the cell folds the bands of a smaller one.", "The remaining notes are on the crystal's structure and ground state.", "Learned potentials relaxed some other structures of this formula and put them higher, and DFT didn't calculate them, so one may still be lower."]}, "run_times": {"this_property": ["r²SCAN+rVV10 relaxation in a fixed cell, 7 runs (36 atoms, 36 k-points): from 9 s (1 step) to 47 s (3 steps) on 16 vCPUs, summing to 3.0 min.", "r²SCAN+rVV10 single point with band energies, 3 runs (36 atoms, 16 k-points, bands at 10 k-points): 16 to 21 s each on 16 vCPUs (Intel Xeon), summing to 56 s.", "Together these used 63 vCPU-minutes."]}}